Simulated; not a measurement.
{"formula": "Sc2MgZrRh4", "space_group": "R-3m", "property": "Bader charges", "method": {"name": "r²SCAN, with Bader's analysis of the density", "program": "our DFT code", "known_error": "In our tests on over 100 crystals, our DFT code's and VASP's mean charges of an element differed by 0.01 e in the median, and by about 0.3 e at most, in perchlorates, where our DFT code's match a calculation with all the electrons."}, "notes": ["Sites are numbered by element in the order of the structure's list, and are given only where an element's atoms differ by 0.05 e or more.", "A Bader charge is not an oxidation state: in a salt it's usually smaller, and in an alloy it also counts how the atoms share the space.", "Our own script averages the atoms' charges, and gives any maximum of the density on a bond between two like atoms of a non-metal or metalloid to those atoms.", "Electrons between the atoms, as in an electride, count as an atom's unless the density has a maximum there."], "structure": {"cell": {"a": 4.535, "c": 22.109}, "sites": [["Sc", "6c", 0, 0, 0.2554], ["Mg", "3a", 0, 0, 0], ["Zr", "3b", 0, 0, 0.5], ["Rh", "6c", 0, 0, 0.1268], ["Rh", "6c", 0, 0, 0.3775]], "relaxed_in": "r²SCAN", "starting_structure": "a calculated one from the Alexandria database"}, "values": {"mean_charges_e": {"Sc": 1.58, "Mg": 1.57, "Zr": 1.64, "Rh": -1.59}, "charges_of_unlike_sites_e": {"Rh1": -1.49, "Rh2": -1.69}, "mean_basin_volumes_Å3": {"Sc": 10.0, "Mg": 5.5, "Zr": 12.8, "Rh": 23.2}}, "ground_state": {"method": "r²SCAN", "program": "our DFT code", "energy_above_hull_meV_per_atom": 13, "magnetic_order": "none"}, "run_times": {"this_property": ["Our DFT code, r²SCAN single point with Bader charges (8 atoms, 864 k-points): 22 s on 4 vCPUs (AMD EPYC)."]}}